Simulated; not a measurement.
{"formula": "Ba5Nd8Mn4O21", "space_group": "I4/m", "property": "phonon spectrum", "method": {"name": "harmonic phonons by finite displacements in r²SCAN+U", "program": "Our DFT code for the forces and phonopy 4.13 for the interpolation, with our own scripts for the force constants and sums", "known_error": "In our tests of r²SCAN on magnetic insulators, mostly with a U, the highest optical frequency at Γ, without any longitudinal shift, was typically 1% from the measured one and at worst 35% (17 crystals), and the entropy, which lacks the spins' part, up to 22% too low (4)."}, "notes": ["The force constants are from frozen waves at 8 distinct wavevectors, on a superlattice that is at least 11 Å across.", "Its magnetic state has less symmetry than its space group, as has any distortion that comes with it, which can split modes, and where it makes two kinds of one named point, the softer is listed.", "The LO–TO splitting is from Born charges and ε∞ found by perturbation theory in our DFT code with PBEsol+U, on the crystal as relaxed in PBEsol+U, with a U of 3.9 eV on Mn, so the longitudinal modes and the highest frequency are less sure than the rest.", "The optical frequencies at Γ are without the shift of the longitudinal modes.", "The sums over the modes are given whether or not the crystal survives to each temperature, and leave out anharmonicity, thermal expansion and the spins' part.", "The sums also lack the part of the 4f electrons that are held in the core.", "An instability between the calculated wavevectors could be missed, as could a weak one to a uniform strain.", "The Debye temperature is that of a Debye spectrum with the same mean frequency, and can lie far from the usual one, which rests on the sound waves.", "The dispersion's lines are in the reciprocal axes of the conventional cell, and run from Γ up to the wave that doubles the primitive cell. A point with * is interpolated, which is least sure for the lowest branches, and can make a real mode imaginary. At ζ = 0 the longitudinal modes have their shift for that direction. The moments make some equivalent directions unlike. Each line is only one of those, and its indices don't say which. Only the lowest and the highest modes are listed, and … stands for the rest.", "Wavevectors q are in the reciprocal axes of the conventional cell. After ≡ comes the shortest equivalent one.", "Our tests of these vibrations against measurement had no crystal with a partly filled 4f shell in the core.", "The remaining notes are on the crystal's structure and ground state.", "Nd is calculated as trivalent, with its 4f electrons held in the core, so their moment and levels are left out. Its PAW file is pslibrary's, regenerated with an added f projector that was set by agreement with VASP.", "In our tests on oxides of divalent Mn or Ni, the gap in r²SCAN with a U was mostly too narrow, by up to 1.8 eV.", "r²SCAN+U can choose the wrong magnetic order, or give one to a crystal that really has none."], "caution": "Some of these results are doubtful; see the notes after them.", "structure": {"cell": {"a": 14.272, "c": 5.908}, "sites": [["Ba", "2a", 0, 0, 0], ["Ba", "8h", 0.1357, 0.469, 0], ["Nd", "8h", 0.1681, 0.7531, 0], ["Nd", "8h", 0.3562, 0.5887, 0], ["Mn", "8h", 0.0405, 0.253, 0], ["O", "2b", 0, 0, 0.5], ["O", "8h", 0.0316, 0.6229, 0], ["O", "16i", 0.0458, 0.8207, 0.2469], ["O", "16i", 0.1469, 0.2608, 0.2448]], "relaxed_in": "r²SCAN+U (U = 1.7 eV on Mn)", "starting_structure": "a measured one from the Crystallography Open Database"}, "values": {"has_imaginary_modes": null, "highest_frequency_cm-1": 590, "optical_frequencies_at_gamma_cm-1": [22, 61, 62, 62, 62, 65, 71, 71, 72, 75, 75, 77, 84, 84, 84, 84, 85, 87, 93, 95, 107, 107, 117, 117, 117, 127, 129, 137, 138, 139, 140, 146, 146, 148, 148, 150, 164, 171, 172, 173, 173, 176, 178, 178, 182, 182, 194, 194, 209, 209, 218, 218, 224, 236, 237, 237, 238, 242, 242, 244, 247, 257, 257, 269, 272, 275, 281, 281, 284, 284, 296, 296, 299, 314, 317, 318, 318, 325, 331, 331, 336, 346, 346, 350, 360, 363, 375, 375, 406, 406, 410, 422, 428, 429, 429, 434, 434, 452, 452, 456, 470, 474, 474, 516, 539, 546, 546, 546, 568, 576, 576], "highest_longitudinal_frequency_at_gamma_cm-1": 580, "frequencies_at_zone_boundary_cm-1": {"q = (1/2, 1/2, 0)": [26, 41, 43, 44, 50, 61, 66, 66, 67, 70, 71, 71, 74, 76, 80, 82, 83, 85, 86, 87, 88, 96, 96, 98, 105, 107, 118, 121, 124, 125, 129, 130, 134, 138, 138, 146, 149, 156, 159, 164, 167, 169, 172, 174, 175, 177, 183, 184, 190, 195, 200, 210, 215, 216, 220, 223, 230, 234, 234, 242, 244, 245, 247, 255, 257, 262, 266, 269, 277, 278, 279, 287, 295, 295, 297, 301, 314, 316, 326, 329, 331, 336, 336, 339, 344, 352, 358, 359, 376, 380, 399, 405, 409, 415, 417, 422, 430, 439, 440, 450, 452, 454, 459, 472, 496, 508, 523, 536, 540, 547, 559, 561, 580, 582], "q = (0, 0, 1) ≡ (1, 0, 0)": [36, 48, 51, 51, 51, 53, 53, 63, 64, 71, 71, 72, 76, 76, 76, 77, 78, 84, 84, 96, 100, 100, 101, 104, 104, 112, 114, 118, 122, 123, 123, 131, 135, 138, 138, 146, 146, 149, 152, 164, 169, 169, 170, 170, 174, 179, 179, 186, 191, 197, 207, 210, 213, 219, 223, 223, 223, 223, 239, 243, 243, 245, 250, 250, 254, 259, 269, 269, 269, 270, 294, 295, 295, 298, 299, 309, 319, 319, 321, 321, 323, 328, 334, 343, 349, 356, 356, 365, 388, 391, 393, 393, 414, 416, 416, 420, 420, 434, 434, 449, 452, 459, 470, 474, 504, 504, 515, 543, 543, 545, 564, 564, 564, 590], "q = (1/2, 0, 1/2)": [55, 55, 60, 62, 64, 67, 67, 70, 71, 72, 75, 79, 81, 86, 87, 90, 93, 93, 98, 101, 107, 110, 114, 115, 119, 120, 127, 134, 136, 139, 143, 144, 148, 151, 155, 156, 158, 158, 163, 163, 168, 173, 176, 185, 190, 191, 196, 197, 198, 200, 206, 211, 212, 217, 217, 229, 229, 234, 235, 238, 245, 250, 250, 253, 258, 270, 271, 287, 288, 290, 295, 305, 308, 316, 324, 328, 329, 336, 338, 348, 352, 357, 360, 364, 365, 368, 368, 375, 379, 383, 384, 386, 389, 400, 414, 416, 417, 422, 443, 446, 456, 456, 466, 499, 507, 511, 512, 528, 531, 534, 539, 549, 554, 567]}, "dispersion_cm-1": {"(ζ, 0, 0)": {"ζ = 0": [0, 0, 0, 22, 61, 62, 62, 62, 65, 71, 72, 72, 75, 77, 81, 84, 84, 84, 85, "…", 546, 550, 568, 576, 580], "ζ = 1/2*": [24, 31, 36, 56, 56, 58, 61, 63, 64, 69, 70, 72, 73, 78, 78, "…", 546, 557, 565, 572, 586], "ζ = 1": [36, 48, 51, 51, 51, 53, 53, 63, 64, 71, 71, 72, 76, 76, 76, 77, 78, 84, 84, 96, "…", 543, 543, 545, 564, 564, 564, 590]}, "(ζ, ζ, 0)": {"ζ = 0": [0, 0, 0, 22, 61, 62, 62, 62, 65, 71, 72, 72, 75, 77, 81, 84, 84, 84, 85, "…", 546, 550, 568, 576, 580], "ζ = 1/4*": [18, 24, 29, 42, 54, 60, 61, 65, 67, 67, 71, 72, 74, 77, 82, 83, "…", 547, 555, 565, 578, 581], "ζ = 1/2": [26, 41, 43, 44, 50, 61, 66, 66, 67, 70, 71, 71, 74, 76, 80, "…", 547, 559, 561, 580, 582]}, "(0, 0, ζ)": {"ζ = 0": [0, 0, 0, 28, 61, 62, 62, 65, 69, 71, 71, 72, 75, 75, 77, 84, 84, 84, 84, 85, 87, 95, "…", 539, 546, 546, 546, 568, 576, 576], "ζ = 1/2*": [54, 54, 62, 62, 62, 67, 68, 68, 72, 72, 76, 76, 85, 85, 88, 88, 92, 95, 98, 100, "…", 527, 531, 533, 533, 552, 552, 568], "ζ = 1": [36, 48, 51, 51, 51, 53, 53, 63, 64, 71, 71, 72, 76, 76, 76, 77, 78, 84, 84, 96, "…", 543, 543, 545, 564, 564, 564, 590]}}, "density_of_states": {"bin_width_cm-1": 40, "percent_of_modes": [1, 11, 12, 11, 10, 9, 8, 7, 8, 6, 6, 4, 3, 5, 2]}, "mean_frequency_cm-1": 254, "mean_frequency_by_element_cm-1": {"Ba": 87, "Nd": 152, "Mn": 216, "O": 339}, "debye_temperature_of_the_mean_frequency_K": 487, "widest_gap_cm-1": 0, "zero_point_energy_meV_per_atom": 47.2, "vibrational_free_energy_meV_per_atom": {"50 K": 47, "100 K": 44, "200 K": 30, "298 K": 6, "600 K": -105, "1000 K": -310}, "vibrational_entropy_J_per_K_mol_atoms": {"50 K": 2.7, "100 K": 8.3, "200 K": 18.7, "298 K": 26.7, "600 K": 42.8, "1000 K": 55.2}, "isochoric_heat_capacity_J_per_K_mol_atoms": {"50 K": 5.2, "100 K": 11.4, "200 K": 18.6, "298 K": 21.5, "600 K": 24.0, "1000 K": 24.6}, "isochoric_specific_heat_at_298_K_J_per_g_K": 0.341, "mean_on_site_force_constant_N_per_m": {"Ba": 77, "Nd": 240, "Mn": 176, "O": 124}, "rms_displacement_along_one_axis_at_298_K_Å": null, "rms_displacement_along_one_axis_at_0_K_Å": null, "rms_displacement_by_axis_at_298_K_Å": null}, "ground_state": {"method": "r²SCAN+U", "program": "our DFT code", "energy_above_hull_meV_per_atom": 0, "magnetic_order_without_4f_moments": "antiferromagnetic"}, "notes_on_the_results": {"notes": ["The zone's boundary is listed only where a wave doubles the cell. The softest mode there has 66% of its kinetic energy on O and 20% on Nd. O moves furthest.", "The spectrum has no gap wider than 6 cm⁻¹.", "A mode at Γ or on the zone's boundary is too soft, beside the calculation's noise, to be sure of its frequency or that it's real, so the displacements are unsettled and may be far off, and the sums at 50 to 200 K are less sure than the rest.", "The forces are those of its calculated antiferromagnetic order at 0 K.", "The remaining notes are on the crystal's structure and ground state.", "The lowest calculated mixture of competing phases rests on the fitted energy of Mn, with which that metal's compounds are usually off by 0.1 eV for each of its atoms, and seldom by over 0.3. Alloys and other metal-rich compounds of Mn are left out in r²SCAN+U, and one of them might lower the mixture."]}, "run_times": {"this_property": ["Our DFT code, r²SCAN+U single point, 529 runs (spin-polarised): from 1.9 min (76 atoms, 24 k-points) to 26 min (152 atoms, 12 k-points) on 16 vCPUs, summing to 74 h.", "Our DFT code, PBEsol+U single point, 2 runs (76 atoms, spin-polarised): 92 s (12 k-points) and 6.0 min (36 k-points) on 16 vCPUs (Intel Xeon).", "Our DFT code, PBEsol+U relaxation (76 atoms, 12 k-points, spin-polarised, 9 steps): 11 min on 16 vCPUs (Intel Xeon).", "Our DFT code, PBEsol+U single point with band energies (76 atoms, 36 k-points, bands at 54 k-points, spin-polarised): 19 min on 16 vCPUs (Intel Xeon).", "Our DFT code, PBEsol+U single point with band energies (76 atoms, 36 k-points, bands at 38 k-points, spin-polarised): 7.8 min on 32 vCPUs (Intel Xeon).", "Our DFT code, PBEsol+U DFPT permittivity and Born charges with their ground state (76 atoms, 18 k-points, 32-point k-mesh for the field's response in a reduced basis, spin-polarised): 58 min on 32 vCPUs (Intel Xeon).", "phonopy, phonon spectrum and thermal properties from given force constants (38 atoms): 20 s on 4 vCPUs (AMD EPYC).", "phonopy, phonon density of states from given force constants (38 atoms): 8 s on 4 vCPUs (AMD EPYC).", "phonopy, phonon dispersion from given force constants (38 atoms): 3 s on 4 vCPUs (AMD EPYC).", "Together these used 1228 vCPU-hours."]}}